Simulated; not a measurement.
{"formula": "LuBiO3", "space_group": "C2/c", "property": "point defect", "of": {"defect": "Bi vacancy"}, "method": {"name": "r²SCAN supercell at one k-point, searched from several starting structures in PBEsol, corrected for its size, and set against HSE06's band edges", "program": "VASP 6.6.1, with our DFT code for the band edges and the permittivity, and pydefect 0.10.1 for the correction", "known_error": "This sort of defect wasn't checked systematically, but donors' levels deeper than 0.1 eV were 0.4 eV from measured ones on average, and anion vacancies' 0.6 eV, and localised holes were up to 0.8 eV too deep; formation energies were 0.5 eV off for Schottky and Frenkel pairs, nearly all in halides, and a like calculation of neutral oxygen vacancies was 0.8 eV off."}, "notes": ["The remaining notes are on the crystal's structure and ground state.", "With spin–orbit coupling a gap in r²SCAN is usually too narrow, so it needn't be nearer the real one than the gap without."], "caution": "Some of these results are doubtful; see the notes after them.", "structure": {"cell": {"a": 10.25, "b": 6.096, "c": 10.459, "beta": 108.45}, "sites": [["Lu", "4c", 0.25, 0.25, 0], ["Lu", "4e", 0, 0.2497, 0.25], ["Bi", "8f", 0.1362, 0.1689, 0.6347], ["O", "8f", 0.0774, 0.1713, 0.0792], ["O", "8f", 0.1489, 0.0356, 0.8274], ["O", "8f", 0.1673, 0.4593, 0.368]], "relaxed_in": "r²SCAN", "starting_structure": "a calculated one from the Alexandria database"}, "values": {"host_band_gap_eV": 4.1, "stable_charges": [1, -1, -2, -3], "further_charges_may_be_stable": true, "transition_levels": [{"charges": "+1/-1", "above_valence_band_eV": 1.04, "below_conduction_band_eV": 3.06}, {"charges": "-1/-2", "above_valence_band_eV": 1.13, "below_conduction_band_eV": 2.97}, {"charges": "-2/-3", "above_valence_band_eV": 1.24, "below_conduction_band_eV": 2.86, "kind": "hole localised at the defect"}], "formation_energy_with_fermi_level_at_valence_band_top_eV": {"+1": 3.33, "0": 4.38, "-1": 5.4, "-2": 6.53, "-3": 7.77}, "formation_energy_with_fermi_level_in_mid_gap_eV": 1.62, "growth_for_these_energies": {"favours_the_defect": "most", "chemical_potentials_from_elements_at_0_K_eV": {"Bi": -1.56}, "in_equilibrium_with": ["the phases into which the crystal would decompose, in its place", "O₂ gas at 1000 K and 1 bar", "solid Bi₂O₃ from the Materials Project"]}, "opposite_growth": {"chemical_potentials_from_elements_at_0_K_eV": {"Bi": 0.0}, "in_equilibrium_with": ["the phases into which the crystal would decompose, in its place", "elemental Bi"], "adds_to_formation_energy_eV": 1.56}, "unpaired_electrons": {"+1": 2, "-1": 0, "-2": 1, "-3": 0}}, "ground_state": {"method": "r²SCAN", "program": "our DFT code", "energy_above_hull_meV_per_atom": 31, "magnetic_order": "none"}, "notes_on_the_results": {"notes": ["Charges from +1 to −3 were calculated, in a supercell of 60 atoms whose images lie 10.3 Å apart. There, at one mean-value k-point, away from Γ, VASP relaxed 42 defect structures with PBEsol, and then, with r²SCAN, the best at each charge that the defect held. A relaxation stops, often at its first step in the second functional, once it is predicted to gain under 4 meV more in the first or 8 meV in the second, and that gain is counted. One that runs out of steps may have up to 50 meV left. The size correction (after Kumagai and Oba) uses a static permittivity of 14 to 41 by axis. Of two sites it is on the one that is lowest at a charge of −3, by 0.00 eV in PBEsol. Its other charges were started only there, and on another site its levels may differ.", "Aligned by the mean electrostatic potential, HSE06's valence-band top lies 0.59 eV below r²SCAN's, and its conduction-band bottom 0.20 eV above r²SCAN's, whose gap is 3.32 eV with the supercell's settings. These values leave out spin–orbit coupling, which narrows the ground state's gap by 0.31 eV. Unless it is said below, a deep level stays put while those edges move, so its depth changes by that edge's shift.", "The level (+1/−1) takes more than one electron at once, but there the charge 0 lies 0.01 eV higher, so near that a negative U isn't shown. At the level (−2/−3) the hole is localised on and around one O (one with 1 Bi and 2 Lu neighbours). Its energy is taken from the orbital that it empties, in the distorted cell with that orbital filled, since r²SCAN would spread it out, and moves with the valence-band top from r²SCAN to HSE06. In our tests holes that spread this far over their neighbours came out 0.2 to 0.3 eV too deep in a cell of the usual size.", "At a charge of −3, its 4 nearest O (at first 2.14 to 2.59 Å away) move by 0.3 to 0.6 Å outwards. At a charge of −1, one O atom nearby moves 2.0 Å, and then has 1 O at 1.52 Å, while one other O atom moves 1.2 Å away from the site. At a charge of +1, with two unpaired electrons and 59% of the atoms' spin on four O, one O atom nearby moves 2.3 Å, and then has 1 O at 1.40 Å. At a charge of −2 the defect has the localised hole. 27% of its orbital is on one O, with 21% on one Bi and 31% in all on two more O nearby. The first O's 2 bonds to Lu, of 2.15 to 2.19 Å, lengthen by 0.08 Å, and its bond to Bi, of 2.23 Å, shortens by 0.04 Å.", "These energies put the crystal 31 meV per atom above its competing phases of other formulas, so it is taken as level with them, which narrows the chemical potentials' range or fixes them.", "The following capture's numbers are only for information, and aren't settled, since the carrier is loosely trapped, and in GaN such a one's emission came out 0.8 eV too low. At a charge of −2 the defect can capture an electron from the conduction-band bottom, which frees 2.86 eV. The atoms then move, by 3.9 amu^½ Å in mass-weighted distance, and give 0.84 eV to phonons, so the emission peaks at 2.02 eV. Of that relaxation, 0.36 eV is the correction for the cell's size, mostly for the ions' polarisation beyond it. The motion and its forces are only those within the cell. By the forces that set off that motion, the phonons' mean energy is 54 meV, and so the Huang–Rhys factor is 16. That makes the band 0.50 eV wide at half its height in the cold, and 0.57 eV at 300 K. The two states' parabolas cross 1.2 eV up, which is the classical barrier to capture without light. Any error in HSE06's gap passes into these energies.", "At a charge of +1, −1, −2 and −3 at least one starting structure didn't settle, or rearranged the whole cell, and is left out. At a charge of −1 or above, the vacancy's holes can bond the anions around it in many ways. So further starting structures brought those anions together, or moved one towards the empty site. The most promising new structures, if any, were also relaxed in r²SCAN, and count where it finds them clearly lower. A still lower one isn't ruled out.", "By this method a hole also traps itself in the perfect crystal, by 0.51 eV, so no more than the rest of its depth binds it to the defect.", "O₂ is taken as no richer than at 1000 K and 1 bar, and all else is at 0 K. With the Fermi level less than 1.51 eV below the conduction-band bottom its energy is below zero, so it would form until it had pushed the Fermi level back.", "The size correction reaches 1.6 eV, so the energy at a charge of −3 is less sure. The charge −2 is stable by only 0.05 eV, which is within this method's error, so it may not be stable at all. Each charge's spin was chosen at a k-point that splits degenerate levels, and in PBEsol unless another came close there, so a higher one may be the true one. Only the nearest neighbours are listed, so longer bonds may be left out. In such a compound of Bi, HSE06's gap may be too wide as well as too narrow, and the levels' depths err with it. The edges' error also passes into the formation energies of charged states, and of those with a shallow or localised carrier.", "The remaining notes are on the crystal's structure and ground state.", "The crystal's relaxation began in space group Cc with 20 atoms in the primitive cell, and ended within 0.03 Å of the higher symmetry of space group C2/c.", "Without spin–orbit coupling, a wide gap in r²SCAN of an oxide of Bi is typically within about 10% of the measured edge of absorption."]}, "run_times": {"this_property": ["Our DFT code, r²SCAN single point (20 atoms, 32 k-points): 19 s on 4 vCPUs (Intel Xeon).", "Our DFT code, r²SCAN single point (20 atoms, 120 k-points): 14 s on 16 vCPUs (AMD EPYC).", "Our DFT code, HSE06 single point with band energies (20 atoms, 18 k-points, bands at 4 k-points): 99 s on 16 vCPUs (AMD EPYC).", "Our DFT code, r²SCAN single point with band energies (20 atoms, 64 k-points, bands at 4 k-points): 33 s on 4 vCPUs (Intel Xeon).", "Our DFT code, r²SCAN DFPT Γ-point phonons, permittivity and Born charges with their ground state (20 atoms, 32 k-points, further k-points of its own for the field's response): 71 s on 16 vCPUs (AMD EPYC).", "Our DFT code, r²SCAN DFPT Γ-point phonons with their ground state (20 atoms, 108 k-points): 2.6 min on 16 vCPUs (AMD EPYC).", "pydefect, finite-size charge corrections, 53 runs: 2 to 4 s each on 4 vCPUs, summing to 2.1 min.", "Its runs, timed or not, include those on the perfect crystal, and any on an element, but not those behind its hull of competing phases."]}}